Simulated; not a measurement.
{"fragment": "O2", "formula": "O2", "face": "ZrSi₂(021)", "about": "Part of a network of reactions for the thermal atomic layer deposition of ZrSi2 on itself. The slab was cut from the crystal at rev-vdW-DF2's lattice (a = 3.698, b = 14.789, c = 3.674 Å), and is 8.9 Å thick, with its lowest 56% of atoms held and Si outermost. In rev-vdW-DF2 it had the lowest surface energy, by only 2.8%, of 36 endings of 9 low-index faces that aren't polar, each in its smallest cell, at chemical potentials midway between those of the film's equilibria with its two neighbouring solids. In rev-vdW-DF2's tests of this slab with Cl, CO and an adatom, a finer k-mesh than the energies' moved an energy of adsorption by up to 0.02 eV (1.3%), a wider cell (where the site was the same) by 0.03 eV (2.3%), and more held layers by 0.10 eV (7.1%), where the percentages are of those energies' mean size. By rev-vdW-DF2's static energies this ending would take up more Si even at the film's Si-poor limit, so a lone fragment here binds to a face that would probably be partly covered.", "method": "Plane-wave PAW DFT. rev-vdW-DF2 made the structures and vibrations, from starts that learned potentials proposed, and r²SCAN+rVV10, optB88-vdW and RPBE are single points on those structures. optB88-vdW is close kin to rev-vdW-DF2, so their agreement shows little, and RPBE has no dispersion, so it binds large fragments too weakly. A star marks what is adsorbed. Each fragment is alone in its cell on a clean face, where a film that grows is crowded and rough. Energies are electronic, with no zero-point energy unless they say so. The slab is Zr18Si36, with its lowest 30 atoms held, in a cell of 0.92 nm² by 22.5 Å, with a dipole correction. Its k-mesh is 2×2 shifted for structures and 3×3 for energies, which are extrapolated from a Gaussian smearing of 0.2 eV. Each energy had a search for lower electronic states. rev-vdW-DF2's also tested for a magnet, and the other methods have spin only where it found one. Free molecules and solids were relaxed in rev-vdW-DF2 too, in cells and meshes of their own, and each method has one cutoff for them and the slab. Atoms count as bonded within 1.22 times the sum of their covalent radii plus 0.1 Å, and hollows of different stacking aren't told apart. Wavenumbers are with the slab held still, so by the reduced mass the stretch of a bond to one of its atoms is too low, by up to about half where that atom is much the lighter.", "search": "The learned potential PET-MAD relaxed 40 starts, which were made by bringing the free molecule down onto the face, and as that could put its centre on the slab, 24 more that were docked. It then tried 16 changes to the lowest. Another learned potential relaxed 48 more starts. DFT relaxed 4 of the proposed structures.", "known_errors": ["Against 9 binding energies of H, O and small molecules on Ru, Rh and Ir, derived from measurements, the mean absolute error was 0.33 eV (29% of the mean size) in rev-vdW-DF2, 0.49 (43%) in r²SCAN+rVV10, 0.33 (29%) in optB88-vdW and 0.29 (25%) in RPBE. In rev-vdW-DF2, all of them were too strong. RPBE's error is mostly that of NH₃ and two alkanes, which it binds too weakly or not at all. In rev-vdW-DF2, 7 differences between them of over 0.2 eV (0.61 on average) were 25% off, and 100% had the right sign. So rev-vdW-DF2 missed our pass mark (0.2 eV and 25%, with differences under 50% off and 85% right in sign). Trends between faces are barely tested. No measured case had a halogen, a precursor or a large ligand, or was on Mo or a compound.", "A random 75 early fragments were searched again, about three times as hard and from another seed. In rev-vdW-DF2 that found a state over 0.1 eV lower (3% of a mean formation energy) in 6 of them, by at most 0.8 eV. The larger ones among them had had about 50 to 65 starts on PET-MAD, where later ones have 112."], "first_starts_that_became_something_else_on_PET-MAD": {"2 O*": 31}, "adsorption_energy_eV": {"reaction": "O2(g) → O2*", "unpaired_electrons_in_the_gas": 2, "rev-vdW-DF2": -2.91, "r²SCAN+rVV10": -2.85, "optB88-vdW": -2.99, "RPBE": -2.22, "range": "0.77 eV, 28% of their mean size (0.14 eV without RPBE)", "signs": "agree"}, "formation_energy_eV": {"reaction": "2 H2O(g) → O2* + 2 H2(g)", "rev-vdW-DF2": 1.94, "r²SCAN+rVV10": 2.12, "optB88-vdW": 1.78, "RPBE": 2.5, "range": "0.72 eV, 35% of their mean size (0.34 eV without RPBE)", "signs": "agree"}, "desorption": {"about": "Whole, by detailed balance with an ideal gas, assuming that every collision sticks with no barrier, on 15 sites a nm². It may react sooner. The adsorbate's atoms vibrate harmonically on a rigid slab, with imaginary modes and those under 50 cm⁻¹ raised to that, which understates the entropy of what is loosely bound.", "°C": [200, 300, 400], "rev-vdW-DF2_zero_point_change_on_adsorbing_eV": 0.05, "free_energy_of_adsorption_at_10_Pa_eV": {"rev-vdW-DF2": [-1.71, -1.46, -1.22], "r²SCAN+rVV10": [-1.64, -1.4, -1.16], "optB88-vdW": [-1.79, -1.54, -1.3], "RPBE": [-1.01, -0.77, -0.53]}, "log10_rate_constant_per_s": {"rev-vdW-DF2": [-14.1, -8.8, -5.1], "r²SCAN+rVV10": [-13.4, -8.2, -4.6], "optB88-vdW": [-14.9, -9.5, -5.7], "RPBE": [-6.6, -2.6, 0.1], "range": [8.3, 6.9, 5.8], "range_without_RPBE": [1.5, 1.3, 1.1]}}, "in_rev-vdW-DF2": {"bonded": "O to 1 Si; O to 1 Zr", "bonds_to_the_slab_Å": {"O1–Si(s)": [1.7], "O2–Zr(s)": [2.03]}, "own_bonds_Å": {"O1–O2": 1.46}, "bader_charge_e": -1.37, "bader_charges_e": {"O1": -0.79, "O2": -0.58}, "work_function_eV": {"clean": 4.95, "with_it": 5.31}, "d_band_centre_of_the_bonded_atoms_when_clean_eV": 1.31, "largest_move_of_a_slab_atom_Å": 0.31, "wavenumbers_cm-1": "103 175 193 424 597 796", "structure_Å": "O1 0.00 0.00 1.02; O2 -1.21 0.81 0.92; Si(s) 0.38 -0.25 -0.62; Zr(s) -1.98 1.33 -0.89"}, "doubts": ["Some of these results are doubtful; see the notes after them."], "notes_on_the_results": {"doubts": ["In DFT 3 of its 4 starts didn't stay whole, and the lowest of those became 2 O*, so this minimum may be a high and short-lived one, whose energy is no guide to how strongly the face binds it."]}, "run_times": ["a search for a fragment's poses with the learned potential PET-MAD (56 atoms): 191 s on 16 vCPUs (Intel Xeon).", "relaxations with a learned potential, and not DFT (56 atoms): 7 s on one shared H100.", "rev-vdW-DF2 relaxation of a slab, 5 runs (54 to 56 atoms): 18 to 195 s each on 16 vCPUs (AMD EPYC, Intel Xeon).", "rev-vdW-DF2 single point on a slab, with a search for lower electronic states, 3 runs (54 to 56 atoms): 11 to 236 s each on 16 vCPUs (AMD EPYC, Intel Xeon).", "r²SCAN+rVV10 single point on a slab, with a search for lower electronic states, 2 runs (54 to 56 atoms): 40 to 230 s each on 16 vCPUs (AMD EPYC, Intel Xeon).", "optB88-vdW single point on a slab, with a search for lower electronic states, 2 runs (54 to 56 atoms): 17 to 50 s each on 16 vCPUs (AMD EPYC, Intel Xeon).", "RPBE single point on a slab, with a search for lower electronic states, 2 runs (54 to 56 atoms): 12 to 23 s each on 16 vCPUs (AMD EPYC).", "rev-vdW-DF2 force constants of an adsorbate by finite differences in the DFT code (56 atoms): 166 s on 16 vCPUs (AMD EPYC)."]}